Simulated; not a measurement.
{"formula": "La2AuSi2", "space_group": "C2/m", "property": "orbital make-up of the electronic states", "method": {"name": "r²SCAN, with Löwdin's projections of the states", "program": "our DFT code", "known_error": "In our tests on 61 crystals, our DFT code and VASP agreed within 0.05 eV on a centre and 1 point on a share nine times in ten, but another choice of orbitals often changes a share by 10 to 60% of itself, and typically moves a centre by 0.1 eV, or by 0.3 for an early metal's d and 0.7 for a metal's p."}, "notes": ["Our DFT code projects the states on free atoms' orbitals, made orthogonal by Löwdin's method, and our own script averages over energy, so counts and shares are approximate.", "A shell's centre is the mean energy of the middle 80% of its filled states, over all its element's atoms, and its marks are the means around their 10% and 90% points. Its count includes its share of the bonds, so a formally empty shell has one too.", "Energies are from the Fermi level, and states are counted down to −12 eV, or −17 for La 5d and Si 3p. A shell may have gaps between its marks, so its centre is a mean and needn't be a level. Weight in a distant band can pull a mark far out, and the centre too.", "Densities of states are of both spins, and are converged to about 5%, except beside narrow peaks and in dips. Those at the Fermi level are averaged over about 0.1 eV, so beside a steep edge they take in its tail.", "The rest of the states lies in shells that aren't named, such as most elements' outer s, or in no orbital, as between the atoms. Most metals' empty p shells aren't projected on, so their neighbours' counts and shares take in part of that weight.", "The d shell of La is wide enough to take in part of the neighbours' states, so its weight in the filled states and at the Fermi level can be too high.", "The f shell of La is empty in the free atom, so its count is mixed in from other states, and its weight in the filled states and at the Fermi level depends much on the projection.", "These states are calculated without spin–orbit coupling, which would split Au 5d.", "The remaining notes are on the crystal's structure and ground state.", "r²SCAN can give a metal moments that are too large, or that the real one lacks, and can choose the wrong order."], "structure": {"cell": {"a": 11.387, "b": 4.38, "c": 11.067, "beta": 117.84}, "sites": [["La", "4i", 0.1109, 0, 0.4097], ["La", "4i", 0.2858, 0, 0.8479], ["Au", "4i", 0.4411, 0, 0.1831], ["Si", "4i", 0.0312, 0, 0.9121], ["Si", "4i", 0.3959, 0, 0.3915]], "relaxed_in": "r²SCAN", "starting_structure": "a calculated one from the Alexandria database"}, "values": {"filled_shells": {"La 5d": {"electrons_per_atom": 2.2, "centre_eV": -2.27, "lower_mark_eV": -6.9, "upper_mark_eV": -0.3}, "La 4f": {"electrons_per_atom": 0.2, "centre_eV": -1.88, "lower_mark_eV": -5.7, "upper_mark_eV": -0.3}, "Au 5d": {"electrons_per_atom": 9.5, "centre_eV": -5.48, "lower_mark_eV": -6.5, "upper_mark_eV": -4.3}, "Si 3p": {"electrons_per_atom": 3.0, "centre_eV": -2.71, "lower_mark_eV": -6.3, "upper_mark_eV": -0.9}}, "states_at_the_fermi_level_per_eV_per_atom": 0.47, "mean_states_per_eV_per_atom_in_ranges_from_the_fermi_level": {"−1.5 to 0 eV": 0.53, "−0.3 to 0 eV": 0.44, "0 to 0.3 eV": 0.75, "0 to 1.5 eV": 0.61}, "shares_at_the_fermi_level_percent": {"La 5d": 64, "Si 3p": 14, "La 4f": 6, "Au 5d": 3, "the rest": 12}, "states_at_the_fermi_level_per_eV_per_atom_of_its_element": {"La 5d": 0.75, "La 4f": 0.065, "Au 5d": 0.077, "Si 3p": 0.17}}, "ground_state": {"method": "r²SCAN", "program": "our DFT code", "energy_above_hull_meV_per_atom": 29, "magnetic_order": "antiferromagnetic"}, "notes_on_the_results": {"notes": ["Within 1.5 eV of the Fermi level the density of states, per eV and atom and averaged over about 0.1 eV, is highest (1.03) at the upper end of that range. Within 1.5 eV of the Fermi level it is lowest (0.31) at +1.00 eV."]}, "run_times": {"this_property": ["Our DFT code, r²SCAN single point with density of states, 2 runs (20 atoms, 120 k-points, 756-point k-mesh for the density of states, spin-polarised): 7.0 to 8.8 min each on 16 vCPUs (AMD EPYC)."]}}